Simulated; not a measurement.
{"series": "decomposition of an adsorbed fragment, as the top layers change (reaction: AsH₂* → AsH* + H*; crystal: Si; face: (001)-2×1; cover of the other sites: none; site: the two atoms of one dimer; other atom's group: H)", "what_changes": "the top layers", "about": "These values are gathered from the members' own records, and the series may have further members that aren't given here. A pair of members is compared in the methods that have both. The methods disagree on it if two put it in opposite orders, each by more than any stated margin, and it's otherwise too close to tell if one is within that margin. Signs are counted likewise. A percentage is null where the mean size is within the margin. Agreement between methods doesn't show that they're right.", "quantities": [{"quantity": "the barrier from the lowest earlier minimum on the surface to the saddle, in eV", "methods_and_checks": ["Plane-wave PAW DFT on slabs in the DFT code, with no zero-point terms. A learned potential proposed the structures, r²SCAN+rVV10 converged them, and any other method is a single point on those. This sort of step missed our check against measurements. Against a barrier that we estimated from the measured lifetime of SiH₃ on Si(001) and an assumed prefactor, with zero-point terms added and the lowest of our mechanisms, r²SCAN+rVV10 was 0.34 eV too low (36% of its size). On the same structures the error was 0.34 eV (37%) in HSE06-D3(BJ), 0.53 eV (56%) in rev-vdW-DF2, 0.40 eV (43%) in RPBE. RPBE has no dispersion term, so can put a state that dispersion binds, as it does a large adsorbed molecule, far too high. The methods' agreement is therefore also counted without it."], "members": [{"member": "the crystal's own, at the two atoms of one dimer (Si–AsH₂ and Si–H)", "note": "Its own record lists a doubt. In one of its states a bare dimer is flat, and the methods disagree on what that costs.", "r²SCAN+rVV10": 0.64, "HSE06-D3(BJ)": 0.84, "rev-vdW-DF2": 0.89, "RPBE": 0.94}, {"member": "with its top layer of Ge, at the two atoms of one dimer (Ge–AsH₂ and Ge–H)", "note": "Its own record lists a doubt. In one of its states a bare dimer is flat, and the methods disagree on what that costs.", "r²SCAN+rVV10": 0.83, "HSE06-D3(BJ)": 0.97, "rev-vdW-DF2": 0.98, "RPBE": 1.02}], "agreement": {"margin": 0.03, "all methods but RPBE": {"on_each_member's_sign": {"agree": 2, "disagree": 0}, "on_each_pair's_order": {"agree": 1, "disagree": 0}}, "all methods": {"on_each_member's_sign": {"agree": 2, "disagree": 0}, "on_each_pair's_order": {"agree": 1, "disagree": 0}}, "HSE06-D3(BJ) against r²SCAN+rVV10": {"on_each_member's_sign": {"agree": 2, "disagree": 0}, "on_each_pair's_order": {"agree": 1, "disagree": 0}, "mean_difference": 0.17, "mean_absolute_difference_as_percent_of_the_mean_size": 23.1, "mean_absolute_difference_in_changes_between_members_as_percent_of_their_mean_size": 31.6}, "rev-vdW-DF2 against r²SCAN+rVV10": {"on_each_member's_sign": {"agree": 2, "disagree": 0}, "on_each_pair's_order": {"agree": 1, "disagree": 0}, "mean_difference": 0.2, "mean_absolute_difference_as_percent_of_the_mean_size": 27.2, "mean_absolute_difference_in_changes_between_members_as_percent_of_their_mean_size": 52.6}, "RPBE against r²SCAN+rVV10": {"on_each_member's_sign": {"agree": 2, "disagree": 0}, "on_each_pair's_order": {"agree": 1, "disagree": 0}, "mean_difference": 0.245, "mean_absolute_difference_as_percent_of_the_mean_size": 33.3, "mean_absolute_difference_in_changes_between_members_as_percent_of_their_mean_size": 57.9}}}, {"quantity": "the largest rise on the whole way from the reactants to the products, any desorption included, in eV", "methods_and_checks": ["Plane-wave PAW DFT on slabs in the DFT code, with no zero-point terms. A learned potential proposed the structures, r²SCAN+rVV10 converged them, and any other method is a single point on those. This sort of step missed our check against measurements. Against a barrier that we estimated from the measured lifetime of SiH₃ on Si(001) and an assumed prefactor, with zero-point terms added and the lowest of our mechanisms, r²SCAN+rVV10 was 0.34 eV too low (36% of its size). On the same structures the error was 0.34 eV (37%) in HSE06-D3(BJ), 0.53 eV (56%) in rev-vdW-DF2, 0.40 eV (43%) in RPBE. RPBE has no dispersion term, so can put a state that dispersion binds, as it does a large adsorbed molecule, far too high. The methods' agreement is therefore also counted without it."], "members": [{"member": "the crystal's own, at the two atoms of one dimer (Si–AsH₂ and Si–H)", "note": "Its own record lists a doubt. In one of its states a bare dimer is flat, and the methods disagree on what that costs.", "r²SCAN+rVV10": 0.64, "HSE06-D3(BJ)": 0.84, "rev-vdW-DF2": 0.89, "RPBE": 0.94}, {"member": "with its top layer of Ge, at the two atoms of one dimer (Ge–AsH₂ and Ge–H)", "note": "Its own record lists a doubt. In one of its states a bare dimer is flat, and the methods disagree on what that costs.", "r²SCAN+rVV10": 0.83, "HSE06-D3(BJ)": 0.97, "rev-vdW-DF2": 0.98, "RPBE": 1.02}], "agreement": {"margin": 0.03, "all methods but RPBE": {"on_each_member's_sign": {"agree": 2, "disagree": 0}, "on_each_pair's_order": {"agree": 1, "disagree": 0}}, "all methods": {"on_each_member's_sign": {"agree": 2, "disagree": 0}, "on_each_pair's_order": {"agree": 1, "disagree": 0}}, "HSE06-D3(BJ) against r²SCAN+rVV10": {"on_each_member's_sign": {"agree": 2, "disagree": 0}, "on_each_pair's_order": {"agree": 1, "disagree": 0}, "mean_difference": 0.17, "mean_absolute_difference_as_percent_of_the_mean_size": 23.1, "mean_absolute_difference_in_changes_between_members_as_percent_of_their_mean_size": 31.6}, "rev-vdW-DF2 against r²SCAN+rVV10": {"on_each_member's_sign": {"agree": 2, "disagree": 0}, "on_each_pair's_order": {"agree": 1, "disagree": 0}, "mean_difference": 0.2, "mean_absolute_difference_as_percent_of_the_mean_size": 27.2, "mean_absolute_difference_in_changes_between_members_as_percent_of_their_mean_size": 52.6}, "RPBE against r²SCAN+rVV10": {"on_each_member's_sign": {"agree": 2, "disagree": 0}, "on_each_pair's_order": {"agree": 1, "disagree": 0}, "mean_difference": 0.245, "mean_absolute_difference_as_percent_of_the_mean_size": 33.3, "mean_absolute_difference_in_changes_between_members_as_percent_of_their_mean_size": 57.9}}}, {"quantity": "the reaction energy, in eV", "methods_and_checks": ["Plane-wave PAW DFT on slabs in the DFT code, with no zero-point terms. A learned potential proposed the structures, r²SCAN+rVV10 converged them, and any other method is a single point on those. This sort of step missed our check against measurements. Against a barrier that we estimated from the measured lifetime of SiH₃ on Si(001) and an assumed prefactor, with zero-point terms added and the lowest of our mechanisms, r²SCAN+rVV10 was 0.34 eV too low (36% of its size). On the same structures the error was 0.34 eV (37%) in HSE06-D3(BJ), 0.53 eV (56%) in rev-vdW-DF2, 0.40 eV (43%) in RPBE. RPBE has no dispersion term, so can put a state that dispersion binds, as it does a large adsorbed molecule, far too high. The methods' agreement is therefore also counted without it."], "members": [{"member": "the crystal's own, at the two atoms of one dimer (Si–AsH₂ and Si–H)", "note": "Its own record lists a doubt. In one of its states a bare dimer is flat, and the methods disagree on what that costs.", "r²SCAN+rVV10": -0.9, "HSE06-D3(BJ)": -0.82, "rev-vdW-DF2": -0.81, "RPBE": -0.76}, {"member": "with its top layer of Ge, at the two atoms of one dimer (Ge–AsH₂ and Ge–H)", "note": "Its own record lists a doubt. In one of its states a bare dimer is flat, and the methods disagree on what that costs.", "r²SCAN+rVV10": -0.38, "HSE06-D3(BJ)": -0.31, "rev-vdW-DF2": -0.26, "RPBE": -0.18}], "agreement": {"margin": 0.03, "all methods but RPBE": {"on_each_member's_sign": {"agree": 2, "disagree": 0}, "on_each_pair's_order": {"agree": 1, "disagree": 0}}, "all methods": {"on_each_member's_sign": {"agree": 2, "disagree": 0}, "on_each_pair's_order": {"agree": 1, "disagree": 0}}, "HSE06-D3(BJ) against r²SCAN+rVV10": {"on_each_member's_sign": {"agree": 2, "disagree": 0}, "on_each_pair's_order": {"agree": 1, "disagree": 0}, "mean_difference": 0.075, "mean_absolute_difference_as_percent_of_the_mean_size": 11.7, "mean_absolute_difference_in_changes_between_members_as_percent_of_their_mean_size": 1.9}, "rev-vdW-DF2 against r²SCAN+rVV10": {"on_each_member's_sign": {"agree": 2, "disagree": 0}, "on_each_pair's_order": {"agree": 1, "disagree": 0}, "mean_difference": 0.105, "mean_absolute_difference_as_percent_of_the_mean_size": 16.4, "mean_absolute_difference_in_changes_between_members_as_percent_of_their_mean_size": 5.8}, "RPBE against r²SCAN+rVV10": {"on_each_member's_sign": {"agree": 2, "disagree": 0}, "on_each_pair's_order": {"agree": 1, "disagree": 0}, "mean_difference": 0.17, "mean_absolute_difference_as_percent_of_the_mean_size": 26.6, "mean_absolute_difference_in_changes_between_members_as_percent_of_their_mean_size": 11.5}}}]}